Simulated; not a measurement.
{"formula": "BaAgSeI", "space_group": "R-3m", "property": "one free layer's structure and bands, and the energy to peel it off the crystal", "method": {"name": "r²SCAN+rVV10, with HSE06 for the gap that is marked so", "program": "dft", "known_error": "In our tests its exfoliation energies lay within the wide scatter of measurements for three crystals and 35% under the one measurement for a fourth, the gaps of 11 monolayers were on average a fifth narrower than tunnelling spectra give on a substrate (which itself narrows them), and the ionisation energies of three dichalcogenides were within 0.15 eV of the usual values on a substrate, so that with the narrow gaps their affinities came out 0.4 to 0.6 eV too large, while wide-gap BN's ionisation energy was 1.5 eV too small. Those tests were all without HSE06."}, "notes": ["The layer's other figures leave out spin–orbit coupling.", "The shortest contact between the crystal's layers is I–I.", "The layer was relaxed with about 14 Å of vacuum between its images, keeping its symmetry, and wasn't tested for distortions or unstable vibrations. Its cell is converged to about 0.3% by its stress, with any steps made between relaxations in fixed cells.", "The space group and the ground state are the bulk crystal's, as are the sizes of the errors in the later notes, though their warnings about the method hold for the layer too.", "The remaining notes are on the crystal's structure and ground state.", "r²SCAN+rVV10 puts Cu's and Ag's filled d levels too high, so such a compound's gap is typically 0.6 to 1.1 eV too narrow, and can close."], "caution": "Some of these results are doubtful; see the notes after them.", "values": {"exfoliation_energy_meV_per_Å2": 11.1, "exfoliation_energy_meV_per_atom": 26, "layer_band_gap_eV": 1.97, "layer_gap_is_direct": true, "layer_valence_top_at": "Γ", "layer_conduction_bottom_at": "Γ", "layer_band_gap_hse06_eV": 2.55, "layer_band_gap_with_spin_orbit_eV": 1.87, "layer_ionisation_energy_eV": 6.49, "layer_electron_affinity_eV": 4.51, "layer_magnetic_order": "none", "layer_thickness_between_outermost_nuclei_Å": 11.4, "layer_strain_when_freed_percent": 0.0, "layer_spacing_in_the_crystal_Å": 14.73, "shortest_contact_between_layers_Å": 4.3}, "structure": {"free_layer": {"layer_group_in_its_standard_setting": "p-3m1", "cell": {"a": 4.643, "b": 4.643, "gamma": 120.0}, "columns": ["element", "x", "y", "height_Å"], "atoms": [["Ag", 0.3333, 0.6667, -0.954], ["Ag", 0.6667, 0.3333, 0.954], ["Ba", 0.0, 0.0, -3.628], ["Ba", 0.0, 0.0, 3.628], ["Se", 0.6667, 0.3333, -1.774], ["Se", 0.3333, 0.6667, 1.774], ["I", 0.3333, 0.6667, -5.7], ["I", 0.6667, 0.3333, 5.7]], "relaxed_in": "r²SCAN+rVV10"}, "bulk_crystal": {"cell": {"a": 4.643, "c": 44.201}, "sites": [["Ag", "6c", 0, 0, 0.1882], ["Ba", "6c", 0, 0, 0.418], ["Se", "6c", 0, 0, 0.1266], ["I", "6c", 0, 0, 0.2954]], "relaxed_in": "r²SCAN+rVV10", "starting_structure": "a calculated one from the Alexandria database"}}, "ground_state": {"method": "r²SCAN+rVV10", "program": "dft", "energy_above_hull_meV_per_atom": 81, "magnetic_order": "none"}, "notes_on_the_results": {"notes": ["Where the edges lie is less sure than the gap, since other valleys may come close.", "In HSE06, by the DFT code, at the same positions and without spin–orbit coupling, the layer's gap is 2.55 eV, direct or nearly so. The crystal's gap in HSE06 is 2.42 eV.", "In the DFT code's r²SCAN+rVV10, the layer's gap is 1.87 eV with spin–orbit coupling and 1.97 eV without."]}, "run_times": {"this_property": ["r²SCAN+rVV10 single point, 7 runs (8 atoms): from 9 s (25 k-points, cell with vacuum) to 30 s (50 k-points) on 4 vCPUs (Intel Xeon), summing to 1.9 min.", "r²SCAN+rVV10 relaxation in a fixed cell, 2 runs (8 atoms, 25 k-points, cell with vacuum): 16 s (5 steps) and 24 s (3 steps) on 4 vCPUs (Intel Xeon).", "r²SCAN+rVV10 single point with band energies, 4 runs (8 atoms, 25 k-points, cell with vacuum): from 12 s (bands at 6 k-points) to 28 s (bands at 26 k-points) on 4 vCPUs (Intel Xeon), summing to 74 s.", "HSE06 single point with band energies (8 atoms, 25 k-points, bands at 1 k-point, cell with vacuum): 24 s on 16 vCPUs (Intel Xeon).", "HSE06 single point (8 atoms, 49 k-points): 23 s on 16 vCPUs (Intel Xeon).", "r²SCAN+rVV10+SOC single point with band energies, 2 runs (8 atoms, 25 k-points, cell with vacuum): 12 s (bands at 7 k-points) and 15 s (with a search for the band edges over many further k-points) on 16 vCPUs (Intel Xeon).", "Together these used 35 vCPU-minutes."]}}